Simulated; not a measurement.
{"formula": "Ti6Ni5Cu", "space_group": "P-1", "property": "Bader charges", "method": {"name": "r²SCAN, with Bader's analysis of the density", "program": "our DFT code", "known_error": "In our tests on over 100 crystals, our DFT code's and VASP's mean charges of an element differed by 0.01 e in the median, and by about 0.3 e at most, in perchlorates, where our DFT code's match a calculation with all the electrons."}, "notes": ["Sites are numbered by element in the order of the structure's list, and are given only where an element's atoms differ by 0.05 e or more.", "A Bader charge is not an oxidation state: in a salt it's usually smaller, and in an alloy it also counts how the atoms share the space.", "Our own script averages the atoms' charges, and gives any maximum of the density on a bond between two like atoms of a non-metal or metalloid to those atoms.", "Electrons between the atoms, as in an electride, count as an atom's unless the density has a maximum there.", "The remaining notes are on the crystal's structure and ground state.", "r²SCAN can give a metal moments that are too large, or that the real one lacks, and can choose the wrong order."], "caution": "The crystal's structure or ground state is in some doubt; see the notes after the results.", "values": {"mean_charges_e": {"Ti": 1.28, "Ni": -1.32, "Cu": -1.03}, "charges_of_unlike_sites_e": {"Ti1": 1.35, "Ti2": 1.14, "Ti3": 1.33}, "mean_basin_volumes_Å3": {"Ti": 10.4, "Ni": 16.7, "Cu": 16.3}}, "structure": {"cell": {"a": 4.258, "b": 6.271, "c": 7.145, "alpha": 115.98, "beta": 106.54, "gamma": 90.44}, "sites": [["Ti", "2i", 0.1351, 0.4072, 0.3299], ["Ti", "2i", 0.178, 0.9299, 0.3646], ["Ti", "2i", 0.4722, 0.2249, 0.9581], ["Ni", "1a", 0, 0, 0], ["Ni", "2i", 0.393, 0.7998, 0.6815], ["Ni", "2i", 0.395, 0.3864, 0.6865], ["Cu", "1c", 0, 0.5, 0]], "relaxed_in": "r²SCAN", "starting_structure": "a calculated one from the Alexandria database"}, "ground_state": {"method": "r²SCAN", "program": "our DFT code", "energy_above_hull_meV_per_atom": 35, "magnetic_order": "antiferromagnetic", "kind_of_order_is_decided_in_this_method": false}, "notes_on_the_results": {"notes": ["The remaining notes are on the crystal's structure and ground state.", "The magnetic order is undecided, since the lowest states are too close to rank with confidence."]}, "run_times": {"this_property": ["Our DFT code, r²SCAN single point with Bader charges (24 atoms, 280 k-points, spin-polarised): 2.3 min on 16 vCPUs (AMD EPYC)."]}}